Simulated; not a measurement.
{"formula": "ScRuAs", "space_group": "Ima2", "property": "relaxed structure and formation energy", "method": {"name": "r²SCAN", "program": "dft", "known_error": "On compounds other than oxides and halides in our tests, it missed measured formation enthalpies by 0.06 eV per atom and volumes by 1.6% on average. Its competing phases and elements may have used any of our builds. Put on one zero, their energies agreed within 0.13 meV per atom in nine of ten, but about one magnetic run in fifty ended in another state."}, "notes": ["A learned potential took the relaxation's first steps, and DFT finished it. No distortion of lower symmetry was looked for, except any that an order of spins or orbitals brings, so the crystal may be unstable against one.", "The hull is built from a list of measured and predicted phases of these elements, in the same method. Most of those were relaxed by a learned potential and then loosely by DFT, which in a few left the potential's cell as it was.", "In our tests the cohesive energies of 22 transition metals missed by 0.4 eV per atom on average, and a compound carries its elements' errors in proportion.", "The states at the Fermi level are averaged over about 0.1 eV.", "A label such as Sc1 counts that element's sites, in the structure's order.", "The formation energy is relative to hcp Sc (ferromagnetic in r²SCAN, unlike the real metal; the moments lower that metal by about 40 meV per Sc atom), hcp Ru and black As (not its usual form)."], "caution": "Some of these results are doubtful; see the notes after them.", "values": {"formation_energy_eV_per_atom": -1.068, "energy_above_hull_meV_per_atom": 0, "cohesive_energy_eV_per_atom": 5.47, "band_gap_eV": 0.0, "states_at_fermi_level_per_eV_per_atom": 0.34, "unenhanced_sommerfeld_coefficient_mJ_per_K2_per_mol_of_atoms": 0.8, "density_g_per_cm3": 7.59, "volume_Å3_per_atom": 16.11, "magnetic_order": "none", "dimensions_of_bonding": 3, "is_polar": true, "nearest_neighbours_Å": {"Ru–As": 2.49, "Sc–As": 2.7}, "neighbours": {"Sc1 and Sc2": "5 As at 2.70 to 2.76 Å, 6 Ru at 2.96 to 3.23 Å and 4 Sc at 3.40 to 3.60 Å [more As from 3.62 Å]", "Sc3": "5 As (2 at 2.77, 2 at 2.78 and 1 at 2.83 Å), 6 Ru (2 at 2.88 and 4 at 2.96 Å) and 4 Sc (1 at 3.48, 2 at 3.57 and 1 at 3.60 Å)", "Ru1 and Ru2": "4 As at 2.49 to 2.59 Å, 2 Ru at 2.83 to 2.84 Å and 6 Sc at 2.88 to 3.23 Å [RuAs₄ tetrahedron, angles 96 to 124°]", "As1": "6 Ru (4 at 2.49 and 2 at 2.50 Å) and 3 Sc (1 at 2.70, 1 at 2.74 and 1 at 2.83 Å)", "As2": "3 Ru (1 at 2.58 and 2 at 2.59 Å) and 6 Sc at 2.73 to 2.78 Å [AsRu₃Sc₆ tricapped trigonal prism]"}, "lowest_mixture_of_other_formulas": [{"formula": "ScAs", "space_group": "Fm-3m", "share_of_atoms": 0.667, "formation_energy_eV_per_atom": -1.593, "structure_is_from": "the Materials Project"}, {"formula": "Ru", "share_of_atoms": 0.333}], "energy_above_that_mixture_meV_per_atom": -6}, "structure": {"cell": {"a": 7.489, "b": 11.56, "c": 6.7}, "sites": [["Sc", "4b", 0.25, 0.0014, 0], ["Sc", "4b", 0.25, 0.214, 0.372], ["Sc", "4b", 0.25, 0.697, 0.8906], ["Ru", "4a", 0, 0, 0.3459], ["Ru", "8c", 0.0207, 0.6222, 0.2113], ["As", "4b", 0.25, 0.0182, 0.5921], ["As", "8c", 0.0015, 0.6668, 0.5887]], "relaxed_in": "r²SCAN", "before_relaxation": {"source": "a guess, made by putting other elements into another crystal's structure, and relaxing or resizing it with learned potentials", "space_group": "Ima2", "cell": {"a": 7.466, "b": 11.525, "c": 6.711}, "sites": [["Sc", "4b", 0.25, 0.0016, 0], ["Sc", "4b", 0.25, 0.2178, 0.3611], ["Sc", "4b", 0.25, 0.6968, 0.8849], ["Ru", "4a", 0, 0, 0.3449], ["Ru", "8c", 0.0307, 0.621, 0.2068], ["As", "4b", 0.25, 0.0267, 0.5921], ["As", "8c", 0.0041, 0.667, 0.5838]]}}, "notes_on_the_results": {"notes": ["Through its 5 As, each Sc shares edges with 6 Sc and 6 Ru, and corners with 10 Sc (Sc–As–Sc 114 to 142°) and 6 Ru. Through its 4 As, each Ru shares edges with 6 Sc and 2 Ru, and corners with 6 Sc and 10 Ru (Ru–As–Ru 87 to 149°).", "Another structure of this formula, one built by analogy with a form of ScRuP, in space group P-62m, lies 4 meV per atom above the crystal, which counts as a tie, and has nearly the same volume.", "No lower state came from starting with parallel spins."]}, "run_times": {"relaxation_and_ground_state": ["The learned potential PET-MAD, first guess at the structure, which DFT may not use (18 atoms): 14 s on 4 vCPUs (AMD EPYC).", "r²SCAN single point, 2 runs (18 atoms): 37 s (128 k-points, light settings) and 47 s (32 k-points, spin-polarised) on 4 vCPUs (Intel Xeon).", "r²SCAN single point, 3 runs (18 atoms): from 19 s (128 k-points, spin-polarised, light settings) to 29 s (300 k-points) on 16 vCPUs (Intel Xeon), summing to 73 s.", "r²SCAN relaxation (18 atoms, 144 k-points, 7 steps): 29 s on 16 vCPUs (Intel Xeon).", "r²SCAN single point with band energies (18 atoms, 180 k-points, bands at 141 k-points): 42 s on 16 vCPUs (Intel Xeon).", "Together these used 45 vCPU-minutes."]}}